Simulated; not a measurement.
{"step": "CHCHCHCHC* → CHCHCHC* + CH*", "face": "HfSi(210)", "about": "Part of a network of reactions for the thermal atomic layer deposition of HfSi on itself. The slab was cut from the crystal at rev-vdW-DF2's lattice (a = 6.878, b = 3.778, c = 5.234 Å), and is 6.0 Å thick, with its lowest 42% of atoms held and Si outermost. In rev-vdW-DF2 it had the lowest surface energy of 39 endings of 9 low-index faces that aren't polar, each in its smallest cell, at chemical potentials midway between those of the film's equilibria with its two neighbouring solids. In rev-vdW-DF2's tests of this slab with Cl, CO and an adatom, a finer k-mesh than the energies' moved an energy of adsorption by up to 0.004 eV (0.2%), a wider cell (where the site was the same) by 0.009 eV (0.5%), and more held layers by 0.07 eV (4.1%), where the percentages are of those energies' mean size.", "method": "Plane-wave PAW DFT in our DFT code. rev-vdW-DF2 made the structures and vibrations, from starts that learned potentials proposed, and r²SCAN+rVV10, optB88-vdW and RPBE are single points on those structures. optB88-vdW is close kin to rev-vdW-DF2, so their agreement shows little, and RPBE has no dispersion, so it binds large fragments too weakly. A star marks what is adsorbed. Each fragment is alone in its cell on a clean face, where a film that grows is crowded and rough. Energies are electronic, with no zero-point energy unless they say so. The slab is Hf24Si24, with its lowest 20 atoms held, in a cell of 1.07 nm² by 22.5 Å, with a dipole correction. Its k-mesh is 2×2 shifted for structures and 3×3 for energies, which are extrapolated from a Gaussian smearing of 0.2 eV. Each energy had a search for lower electronic states. rev-vdW-DF2's also tested for a magnet, and the other methods have spin only where it found one. Wavenumbers are with the slab held still, so by the reduced mass the stretch of a bond to one of its atoms is too low, by up to about half where that atom is much the lighter. Reactants and products are each at their lowest found, and apart, from runs that aren't among those timed here. Atoms count as bonded within 1.22 times the sum of their covalent radii plus 0.1 Å, and hollows of different stacking aren't told apart.", "search": "The learned potential PET-MAD began 18 scans and 40 guesses with the bonds half made, and refined the lowest, which it also tried at 24 other places. Another learned potential climbed from 32 copies of the lowest tops. DFT tried 2 of the lowest paths, and a lower one may exist. Moves between sites and conformers are taken to be faster than the step. One calculator jumped between all these structures, which is the likely cause of any warning on its trajectory's energy.", "known_errors": ["Against 15 barriers of small molecules on Ru, Rh, Ir and NiAl, derived from measurements (three are those of functionals that match molecular beams, one of them RPBE), the mean absolute error was 0.41 eV (46% of the mean size) in rev-vdW-DF2, 0.50 (55%) in r²SCAN+rVV10, 0.35 (39%) in optB88-vdW and 0.16 (18%) in RPBE. On average rev-vdW-DF2 put the 7 from the gas 0.56 eV (77%) too low, the 5 splittings on the surface 0.29 eV (31%) too low and the 3 recombinations 0.28 eV (22%) too high. In rev-vdW-DF2, 29 differences between them of over 0.2 eV (0.87 on average) were 58% off, and 86% had the right sign. So rev-vdW-DF2 missed our pass mark (0.2 eV and 25%, with differences under 50% off and 85% right in sign). RPBE met it. Trends between faces are barely tested. No measured case had a halogen, a precursor or a large ligand, or was on Mo or a silicide.", "A random 162 steps were searched again on PET-MAD alone, about three times as hard and from another seed. In rev-vdW-DF2 its top was over 0.1 eV lower (about 14% of a typical barrier) in 24, and that much higher in 11. Only 10 of the lower ones were converged saddles that lead to the products, and those were at most 0.5 eV lower.", "As a test of the program alone, VASP made r²SCAN+rVV10 single points on the same structures for 1099 steps of smaller fragments without spin. Its barriers differed from our DFT code's by a mean 0.004 eV (0.6% of their mean size), and by at most 0.03."], "outcome": "The top is a saddle that was converged on DFT's forces, with a negative curvature along its mode. DFT relaxations from its two sides gave the structures before and after it. Those could stop at 0.05 eV/Å, so either may be a shelf and no true minimum.", "top_above_the_reactants_eV": {"rev-vdW-DF2": 1.11, "r²SCAN+rVV10": 1.13, "optB88-vdW": 1.11, "RPBE": 1.18, "range": "0.07 eV, 6% of their mean size (0.02 eV without RPBE)"}, "reaction_energy_eV": {"rev-vdW-DF2": 0.11, "r²SCAN+rVV10": 0.07, "optB88-vdW": 0.1, "RPBE": 0.13, "range": "0.06 eV, 59% of their mean size (0.04 eV without RPBE)", "signs": "agree"}, "rates": {"about": "By transition-state theory, at kT/h over the highest in free energy of the top and the two sides, with no tunnelling, diffusion or count of equivalent paths. Where two fragments meet, a constant is per site, and is to be multiplied by both coverages. The adsorbate's atoms vibrate harmonically on a rigid slab, with imaginary modes and those under 50 cm⁻¹ raised to that, which understates the entropy of what is loosely bound.", "°C": [200, 300, 400], "forward": {"rev-vdW-DF2_zero_point_change_to_the_top_eV": -0.08, "rev-vdW-DF2_prefactor_over_the_top_at_300_°C_per_s": "7.4e+12", "log10_rate_constant_per_s": {"rev-vdW-DF2": [1.9, 3.9, 5.2], "r²SCAN+rVV10": [1.7, 3.7, 5.1], "optB88-vdW": [1.8, 3.8, 5.2], "RPBE": [1.1, 3.2, 4.7], "range": [0.8, 0.7, 0.5], "range_without_RPBE": [0.2, 0.2, 0.1]}}, "backward": {"rev-vdW-DF2_zero_point_change_to_the_top_eV": -0.01, "rev-vdW-DF2_prefactor_over_the_top_at_300_°C_per_s": "4.5e+12", "log10_rate_constant_per_s": {"rev-vdW-DF2": [2.1, 3.9, 5.2], "r²SCAN+rVV10": [1.5, 3.4, 4.8], "optB88-vdW": [1.9, 3.8, 5.1], "RPBE": [1.5, 3.5, 4.8], "range": [0.6, 0.5, 0.4], "range_without_RPBE": [0.6, 0.5, 0.4]}}}, "in_rev-vdW-DF2": {"apart": {"CHCHCHCHC*": "C to 2 Hf and 1 Si (×2); C to 1 Hf (×2); H to 1 Hf", "CH*": "C to 2 Hf and 1 Si", "CHCHCHC*": "C to 2 Hf and 1 Si (×2); C to 1 Hf (×2); H to 1 Hf"}, "along_the_path": {"before": {"eV_against_the_top_on_the_structures_mesh": -0.85, "parting_C6–C8_Å": 1.44, "bonded": "C to 2 Hf and 1 Si (×2); C to 1 Hf (×3); H to 1 Hf"}, "top": {"eV_against_the_top_on_the_structures_mesh": 0.0, "parting_C6–C8_Å": 2.24, "bonded": "C to 2 Hf and 1 Si (×2); C to 1 Hf (×2); C to 2 Hf; H to 1 Hf"}, "after": {"eV_against_the_top_on_the_structures_mesh": -0.04, "parting_C6–C8_Å": 2.58, "bonded": "C to 2 Hf and 1 Si (×2); C to 1 Hf (×2); C to 2 Hf"}}, "at_the_top": {"bonds_to_the_slab_Å": {"C1–Si(s)": [1.87], "C1–Hf(s)": [2.18, 2.38], "C2–Hf(s)": [2.45], "C4–Hf(s)": [2.48], "C6–Hf(s)": [2.23, 2.4], "H7–Hf(s)": [2.31], "C8–Si(s)": [1.86], "C8–Hf(s)": [2.17, 2.5]}, "own_bonds_Å": {"C1–C2": 1.41, "C2–H3": 1.1, "C2–C4": 1.43, "C4–H5": 1.09, "C4–C6": 1.42, "C6–H7": 1.12, "C8–H9": 1.1}, "bader_charge_e": -3.37, "bader_charges_e": {"C1": -1.34, "C2": -0.11, "H3": 0.04, "C4": -0.13, "H5": 0.04, "C6": -0.58, "H7": 0.03, "C8": -1.4, "H9": 0.07}, "work_function_eV": {"clean": 4.4, "with_it": 4.16}, "d_band_centre_of_the_bonded_atoms_when_clean_eV": 1.42, "largest_move_of_a_slab_atom_Å": 0.23, "wavenumbers_cm-1": "250i 213 230 250 326 379 404 419 505 540 559 667 715 757 772 828 869 1007 1098 1180 1223 1358 1382 2772 3020 3041 3054", "structure_Å": "C1 0.00 0.00 0.82; C2 -0.51 -0.83 1.84; H3 -1.34 -0.49 2.47; C4 -0.02 -2.15 2.00; H5 -0.38 -2.77 2.83; C6 0.95 -2.67 1.11; H7 1.38 -3.65 1.44; C8 2.85 -1.50 0.99; H9 2.84 -1.53 2.09; Hf(s) -0.22 1.45 -0.80; Hf(s) -0.81 -1.92 -0.34; Si(s) 1.60 -0.53 0.01; Hf(s) 2.15 -3.20 -0.70; Hf(s) 4.34 -0.75 -0.40"}}, "run_times": ["a search for a fragment's poses with the learned potential PET-MAD (57 atoms): 462 s on 16 vCPUs (Intel Xeon).", "a search for a step's saddles with the learned potential PET-MAD (57 atoms): 366 s on 16 vCPUs (AMD EPYC).", "rev-vdW-DF2 search for a saddle and its ends in our DFT code, with the learned potential PET-MAD choosing the steps (57 atoms): 420 s on 16 vCPUs (AMD EPYC).", "rev-vdW-DF2 relaxation of a slab in our DFT code (48 atoms): 69 s on 16 vCPUs (Intel Xeon).", "rev-vdW-DF2 single point on a slab in our DFT code, with a search for lower electronic states, 3 runs (48 to 57 atoms): 25 to 320 s each on 16 vCPUs (AMD EPYC, Intel Xeon).", "r²SCAN+rVV10 single point on a slab in our DFT code, with a search for lower electronic states, 2 runs (48 to 57 atoms): 90 to 107 s each on 16 vCPUs (AMD EPYC).", "optB88-vdW single point on a slab in our DFT code, with a search for lower electronic states, 2 runs (48 to 57 atoms): 45 to 50 s each on 16 vCPUs (AMD EPYC).", "RPBE single point on a slab in our DFT code, with a search for lower electronic states, 2 runs (48 to 57 atoms): 24 to 52 s each on 16 vCPUs (AMD EPYC).", "searches for saddles and their ends with a learned potential, and not DFT (57 atoms): 24 s on one shared H100.", "rev-vdW-DF2 force constants of an adsorbate by finite differences in our DFT code, 2 runs (57 atoms): 405 to 735 s each on 16 vCPUs (AMD EPYC, Intel Xeon)."]}